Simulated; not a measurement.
{"formula": "Ca4In5Sn2", "space_group": "P2/m", "property": "relaxed structure and formation energy", "method": {"name": "r²SCAN", "program": "dft", "known_error": "On alloys and other crystals with few anions or none in our tests, it missed measured formation enthalpies by 0.05 eV per atom and volumes by 1.5% on average. Its competing phases and elements may have used any of our builds. Put on one zero, their energies agreed within 0.13 meV per atom in nine of ten, but about one magnetic run in fifty ended in another state."}, "notes": ["A learned potential took the relaxation's first steps, and DFT finished it. No distortion of lower symmetry was looked for, except any that an order of spins or orbitals brings, so the crystal may be unstable against one.", "The values with spin–orbit coupling rest on a further run, with no atom moved. All the others leave it out.", "The hull is built from a list of measured and predicted phases of these elements, in the same method. Most of those were relaxed by a learned potential and then loosely by DFT, which in a few left the potential's cell as it was.", "The states at the Fermi level are averaged over about 0.1 eV.", "A label such as Ca1 counts that element's sites, in the structure's order.", "The formation energy is relative to fcc Ca, tetragonal In and grey Sn.", "Our list of phases has no other structure of this formula, so none was compared.", "r²SCAN puts grey tin, the reference for Sn, about 0.1 eV per atom too far below white tin, the metal (against the real difference in Mehl et al., arXiv:2010.07168). So a metal's formation energy can be about 0.1 eV too high for each Sn atom, as our fit to measured intermetallics also finds, with a wide scatter. That changes its energy above the hull only where elemental Sn is a competing phase."], "structure": {"cell": {"a": 8.278, "b": 3.496, "c": 10.429, "beta": 94.82}, "sites": [["Ca", "2m", 0.2168, 0, 0.5553], ["Ca", "2m", 0.3283, 0, 0.1102], ["In", "1b", 0, 0.5, 0], ["In", "2n", 0.0496, 0.5, 0.2927], ["In", "2n", 0.3053, 0.5, 0.8375], ["Sn", "2n", 0.4409, 0.5, 0.364]], "relaxed_in": "r²SCAN", "before_relaxation": {"source": "a calculated one from the Alexandria database", "space_group": "P2/m", "cell": {"a": 8.365, "b": 3.492, "c": 10.521, "beta": 95.33}, "sites": [["Ca", "2m", 0.2193, 0, 0.5572], ["Ca", "2m", 0.3284, 0, 0.1101], ["In", "1b", 0, 0.5, 0], ["In", "2n", 0.0491, 0.5, 0.2944], ["In", "2n", 0.307, 0.5, 0.8387], ["Sn", "2n", 0.4377, 0.5, 0.3644]]}}, "values": {"formation_energy_eV_per_atom": -0.47, "energy_above_hull_meV_per_atom": 146, "cohesive_energy_eV_per_atom": 2.91, "band_gap_eV": 0.0, "states_at_fermi_level_per_eV_per_atom": 0.5, "unenhanced_sommerfeld_coefficient_mJ_per_K2_per_mol_of_atoms": 1.18, "density_g_per_cm3": 5.37, "volume_Å3_per_atom": 27.34, "magnetic_order": "none", "formation_energy_with_spin_orbit_eV_per_atom": -0.473, "band_gap_with_spin_orbit_eV": 0.0, "states_at_fermi_level_with_spin_orbit_per_eV_per_atom": 0.5, "dimensions_of_bonding": 3, "is_polar": false, "nearest_neighbours_Å": {"Sn–Sn": 2.92, "In–In": 3.05, "In–Sn": 3.09, "Ca–Sn": 3.24, "Ca–In": 3.32}, "neighbours": {"Ca1": "6 In (2 at 3.32, 2 at 3.44 and 2 at 3.45 Å), 4 Sn (2 at 3.33 and 2 at 3.37 Å) and 3 Ca (2 at 3.50 and 1 at 3.68 Å)", "Ca2": "2 Sn at 3.24 Å, 8 In at 3.33 to 3.57 Å and 3 Ca (2 at 3.50 and 1 at 3.80 Å)", "In1": "6 In (2 at 3.05, 2 at 3.16 and 2 at 3.50 Å) and 4 Ca at 3.35 Å", "In2": "4 In (1 at 3.05, 1 at 3.13 and 2 at 3.50 Å), 1 Sn at 3.26 Å and 6 Ca (2 at 3.32, 2 at 3.44 and 2 at 3.57 Å)", "In3": "1 Sn at 3.09 Å, 4 In (1 at 3.13, 1 at 3.16 and 2 at 3.50 Å) and 6 Ca (2 at 3.33, 2 at 3.45 and 2 at 3.50 Å)", "Sn": "3 Sn (1 at 2.92 and 2 at 3.50 Å), 2 In at 3.09 and 3.26 Å and 6 Ca (2 at 3.24, 2 at 3.33 and 2 at 3.37 Å)"}, "lowest_mixture_of_other_formulas": [{"formula": "CaIn2", "space_group": "P6_3/mmc", "share_of_atoms": 0.682, "formation_energy_eV_per_atom": -0.594, "structure_is_from": "the Materials Project"}, {"formula": "CaSn", "space_group": "Cmcm", "share_of_atoms": 0.182, "formation_energy_eV_per_atom": -0.75, "structure_is_from": "the Materials Project"}, {"formula": "CaSn2", "space_group": "R-3m", "share_of_atoms": 0.136, "formation_energy_eV_per_atom": -0.548, "structure_is_by_analogy": true}], "energy_above_that_mixture_meV_per_atom": 146}, "notes_on_the_results": {"notes": ["No lower state came from starting with parallel or opposed spins."]}, "run_times": {"relaxation_and_ground_state": ["The learned potential PET-MAD, first guess at the structure, which DFT may not use (11 atoms): 11 s on 4 vCPUs (Intel Xeon).", "r²SCAN single point, 3 runs (11 atoms): from 22 s (120 k-points, light settings) to 37 s (36 k-points, spin-polarised) on 4 vCPUs (Intel Xeon), summing to 81 s.", "r²SCAN single point, 9 runs: from 8 s (11 atoms, 120 k-points, spin-polarised, light settings) to 17 s (22 atoms, 60 k-points, spin-polarised, light settings) on 16 vCPUs, summing to 1.7 min.", "r²SCAN relaxation (11 atoms, 140 k-points, 6 steps): 13 s on 16 vCPUs (AMD EPYC).", "r²SCAN single point with band energies (11 atoms, 144 k-points, bands at 226 k-points): 20 s on 16 vCPUs (Intel Xeon).", "r²SCAN single point with density of states (11 atoms, 72 k-points, 576-point k-mesh for the density of states): 38 s on 16 vCPUs (Intel Xeon).", "r²SCAN+SOC single point with density of states (11 atoms, 72 k-points, 576-point k-mesh for the density of states): 52 s on 16 vCPUs (AMD EPYC).", "Together these used 66 vCPU-minutes."]}}